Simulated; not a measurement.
{"property": "capture of carriers at a defect's level", "host": "wurtzite AlN", "formula": "AlN", "space_group": "P6_3mc", "defect": "C on a site of N next to Si on a site of Al", "symbol": "C_N–Si_Al", "level": "(+2/+1)", "series": ["Capture at the levels of C_N–Si_Al in wurtzite AlN", "Capture at the (+2/+1) level of C_N in wurtzite AlN, alone and with a neighbouring defect", "Capture at the (+2/+1) level of Si_Al in wurtzite AlN, alone and with a neighbouring defect"], "method": "Every value is calculated by DFT, and not measured, in our plane-wave PAW DFT code. Each is under its method's name: the screened hybrid HSE06; DD-r²SCAN, which is r²SCAN with a share of 1/ε∞ = 0.236 of unscreened exact exchange; the middle-range hybrid HISS; or plain r²SCAN, whose gap is too narrow. The cell has 160 sites, on r²SCAN's lattice, with one mean-value k-point and smooth cutoffs centred on 480 eV (HSE06 and HISS) and 510 eV (DD-r²SCAN and r²SCAN). Each charge's start came from a search of many sites, shapes and spins in r²SCAN and HSE06, on an earlier build. HSE06 relaxed those starts. To find two states that a downhill path joins, one charge's structure is then given the other charge and relaxed. Each method relaxed both states at those spins, and followed each along the line through the minima, with closed shells kept unpolarised. Lower electronic states were searched for at both minima's structures, and not at the other points. The points take a looser SCF tolerance than the default, which moved a test's energy by under 0.2 meV. Where the carrier leaves its orbital on the defect, the difference of the two curves is extended as a straight line. Levels have Kumagai and Oba's correction (Phys. Rev. B 89, 195205), and count from that method's own band edges. The ions beyond the cell are added, as a second vibration that a point charge displaces, to the relaxation energies, Huang–Rhys factors, light, barriers and cross-sections. Cross-sections follow Alkauskas, Yan and Van de Walle (Phys. Rev. B 90, 075202), on each method's anharmonic curves. All take HSE06's electron–phonon coupling with the bands within 26 meV of the edge, uncorrected for the cell's charge, and a point charge's Sommerfeld factor at HSE06's harmonic mean mass. That analysis is by our own code. There is no spin–orbit coupling, dispersion term, vibrational entropy or narrowing of the gap by vibrations.", "lab_check": {"result": "This kind missed most of the marks that were set before it was compared with measurements. Only its levels passed. The figures are HSE06's, mostly for Si, Ge and GaN, and no gate oxide or silicon nitride was checked.", "levels": "Passed in HSE06 and DD-r²SCAN, and missed in the other two. 55 of 57 were found, and missed by 0.13 eV on average (10% of the gap), and by up to 0.67. DD-r²SCAN's missed by 0.13, HISS's by 0.18 and r²SCAN's by 0.28. Differences within a host missed by 0.14 eV, which is 90% of their mean size, though those over 0.2 eV had the right sign in 93% of pairs. The only three in oxides (Ga₂O₃ and ZnO) were all about 0.4 eV too shallow (34 to 71% of their depth). HSE06's gaps of GaN and AlN are 8% too narrow, and the other hybrids' 5 to 16% too wide. Oxides' gaps may be further off.", "relaxation_energies": "Missed. 20 were too large by 0.17 eV on average (53% of the measured mean), as an offset and not a factor, and the other hybrids' were larger still. In GaN about 0.07 eV of that comes from how the measured ones are defined. Changes within a host were good to 28%, and those over 0.1 eV had the right sign in 96% of pairs. Ten phonon energies were 37% too low, largely as they leave out the ions beyond the cell.", "light": "Missed. All 16 energies were too low, by 0.45 eV on average (17%; DD-r²SCAN's missed by 12% and HISS's by 11%) and by up to 1.3 in ZnO, though changes over 0.2 eV within a host all had the right sign. Ten widths in GaN were within 11% on average, but their order was unreliable.", "cross_sections": "Missed badly. 30 of 44 got a value. The 16 that release under three times their relaxation energy were off by a median factor of 10, and by up to 10⁵. The other 14 were off by a median factor of about 6,000, and by up to 10¹⁰ or more, nearly all too low, as were all 7 at attractive centres.", "barriers": "Missed. The cross-sections' own had a value for only 11, which missed by 0.02 eV on average, or as much as their size. Of the 16 classical barriers on the curves, 8 were under 0.1 eV, and the rest were 0.12 to 2.3 eV. So a high barrier or a small cross-section here doesn't show that the real capture is slow."}, "known_error": "A random sample, of 69 levels of 25 defects, was repeated in HSE06 in a cell about twice as large, at one k-point. In gaps over 2 eV the levels moved by 0.3% of the gap on average, the relaxation energies by 1.5% of their mean and the barriers by 5% of theirs. In narrower gaps those were 1.3%, 7% and 27%, the last mostly in a few cases. Cross-sections typically moved under twofold, but at worst by over 10⁵ (in Ge). By the later, fuller set of those repeats, about one in nine distances between the minima, and one in seven Huang–Rhys factors, moved by 10% or more. Searching 26 crossings in all coordinates changed their barriers by about 20% of their mean, and lowered 5 by over 0.1 eV. In a small cell, VASP's HSE06 repeated 172 sums of the two relaxation energies to 0.3% of their mean in the wider gaps, and to 0.5% in the narrower. In one more it ended in another electronic state, and was 55% higher. A barrier that rests on an extended curve is rough. Searching 61 defects again, with three times the random moves, found a lower state at 7 of their 183 stable charges (4%).", "definitions": "Q is the mass-weighted distance along the straight line from the higher charge's minimum (x = 0) to the lower's (x = 1). A charge's relaxation energy is its energy at the other's structure above its own minimum. Its phonon energy is from the cell's curvature along Q about that minimum, and its Huang–Rhys factor counts the phonons in its relaxation. A barrier on the curves is the least classical energy at which the two states meet, with the carrier at its band's edge. Tunnelling or a crossing off the line can make a real activation energy far lower, and a repulsive centre's field adds to it. Marcus's is (released − λ)²/4λ, for the mean relaxation energy λ, where the two are within twofold. A capture is inverted if it releases more than the final charge's relaxation energy. Light's energies are vertical ones, between the level and that band's edge. They're given where they lie in the gap and both charges keep the carrier on the defect, and don't show that it glows. A width is at half height, for a Gaussian. It takes one vibration along the line for all those in the cell, and so is narrower than they would give wherever soft and stiff ones both take part. A cross-section is for direct capture by many phonons alone, into one final structure, and is the coefficient over √(3kT/m), with the density-of-states mass. It leaves out capture through excited or hydrogen-like states, other vibrations, Auger capture and light, so a real one can be far larger. The carrier is taken to be in its band, though many oxides trap holes by themselves. A host's atom between the sites, with an empty site beside it, has sometimes just swung aside by about 1 Å, with its bonds whole. A small v is a vacancy.", "notes_with_values_in_HSE06_unless_they_name_another_method": ["Some of these results are doubtful; see the notes after them."], "band_gap_eV": {"HSE06": 5.59, "DD-r²SCAN": 6.65, "HISS": 6.62, "r²SCAN": 4.91}, "level_above_valence_band_eV": {"HSE06": 0.06, "DD-r²SCAN": 0.54, "HISS": 0.47, "r²SCAN": -0.38}, "distance_between_the_minima_u½Å": {"HSE06": 1.25, "DD-r²SCAN": 1.31, "HISS": 1.37, "r²SCAN": 1.08}, "longest_move_of_an_atom_Å": {"HSE06": 0.12, "DD-r²SCAN": 0.13, "HISS": 0.14, "r²SCAN": 0.1}, "part_of_each_relaxation_energy_from_ions_beyond_the_cell_eV": 0.2, "states": [{"charge": 2, "net_spin_μB": 2, "structure_in_HSE06": "One Si lies on a 4-fold site of Al, with 3 N at 1.76 to 1.77 Å and 1 C at 1.86 Å. One C lies on a 4-fold site of N, with 1 Si at 1.86 Å and 3 Al at 2.12 to 2.19 Å. Those two atoms are 1.86 Å apart.", "relaxation_is_a_rough_one_from_an_extended_curve_in": "r²SCAN", "relaxation_energy_eV": {"HSE06": 0.67, "DD-r²SCAN": 0.76, "HISS": 0.85, "r²SCAN": 0.55}, "phonon_energy_meV": {"HSE06": 51, "DD-r²SCAN": 52, "HISS": 53, "r²SCAN": 48}, "Huang_Rhys_factor": {"HSE06": 11.0, "DD-r²SCAN": 13.0, "HISS": 14.0, "r²SCAN": 8.9}}, {"charge": 1, "net_spin_μB": 1, "structure_in_HSE06": "One Si lies on a 4-fold site of Al, with 3 N at 1.78 Å and 1 C at 1.83 Å. One C lies on a 4-fold site of N, with 1 Si at 1.83 Å and 3 Al at 1.98 to 2.11 Å. Those two atoms are 1.83 Å apart.", "relaxation_energy_eV": {"HSE06": 0.82, "DD-r²SCAN": 0.91, "HISS": 0.99, "r²SCAN": 0.67}, "phonon_energy_meV": {"HSE06": 59, "DD-r²SCAN": 60, "HISS": 61, "r²SCAN": 59}, "Huang_Rhys_factor": {"HSE06": 12.0, "DD-r²SCAN": 14.0, "HISS": 15.0, "r²SCAN": 9.8}}], "electron_capture": {"reaction": "C_N–Si_Al(+2) + e⁻ → C_N–Si_Al(+1)", "centre": "attractive", "energy_released_eV": {"HSE06": 5.53, "DD-r²SCAN": 6.11, "HISS": 6.14, "r²SCAN": 5.29}, "barrier_rests_on_an_extended_curve_in": "HSE06, DD-r²SCAN, HISS and r²SCAN", "barrier_on_the_curves_eV": {"HSE06": "over 2.5", "DD-r²SCAN": "over 2.5", "HISS": "over 2.5", "r²SCAN": "over 2.5"}, "Marcus's_barrier_eV": {"HSE06": "over 2.5", "DD-r²SCAN": "over 2.5", "HISS": "over 2.5", "r²SCAN": "over 2.5"}, "emitted_light_eV": {"HSE06": 4.71, "DD-r²SCAN": 5.2, "HISS": 5.16, "r²SCAN": 4.61}, "its_width_at_0_K_eV": {"HSE06": 0.58, "DD-r²SCAN": 0.61, "HISS": 0.63, "r²SCAN": 0.55}, "doubts_on_the_cross_section": "In HSE06 the capture releases over three times its relaxation energy, where one vibration gives far too little, and other routes usually take over. The coupling along the line is very weak, as it is where symmetry forbids it, so other vibrations, or a band just past the edge, may carry the capture. An attractive centre often captures much faster through its hydrogen-like states.", "direct_multiphonon_cross_section_at_300_K_cm²": {"HSE06": "under 1e-24", "DD-r²SCAN": "under 1e-24", "HISS": "under 1e-24", "r²SCAN": "under 1e-24"}, "in_HSE06": {"coupling_eV_per_u½Å": 0.0002, "coupling_taken_at": "C_N–Si_Al(+1)", "Sommerfeld_factor_at_300_K": 22.0}}, "hole_capture": {"reaction": "C_N–Si_Al(+1) + h⁺ → C_N–Si_Al(+2)", "centre": "repulsive", "energy_released_eV": {"HSE06": 0.06, "DD-r²SCAN": 0.54, "HISS": 0.47, "r²SCAN": -0.38}, "barrier_on_the_curves_eV": {"DD-r²SCAN": 0.02, "HISS": 0.05}, "Marcus's_barrier_eV": {"HSE06": 0.16, "DD-r²SCAN": 0.03, "HISS": 0.05, "r²SCAN": 0.4}, "absorbed_light_that_frees_the_carrier_eV": {"HSE06": 0.88, "DD-r²SCAN": 1.45, "HISS": 1.46, "r²SCAN": 0.29}, "doubts_on_the_cross_section": "With the coupling at C_N–Si_Al(+1) instead, HSE06 gives 6.4e-21 cm².", "direct_multiphonon_cross_section_at_300_K_cm²": {"HSE06": 4.8e-23, "DD-r²SCAN": 8.1e-21, "HISS": 3.4e-21, "r²SCAN": "under 1e-24"}, "its_range_among_the_hybrids_in_decades": 2.2, "in_HSE06": {"coupling_eV_per_u½Å": 0.0016, "coupling_taken_at": "C_N–Si_Al(+2)", "Sommerfeld_factor_at_300_K": 0.0011, "coefficient_at_300_K_cm³_per_s": 4.5e-16, "cross_section_cm²": {"150 K": 1.5e-24, "450 K": 3.5e-22}, "its_activation_energy_near_300_K_eV": 0.13}}, "agreement_between_methods": {"the_level_lies": {"in the gap's lower half": "HSE06, DD-r²SCAN and HISS", "outside the gap": "r²SCAN"}, "the_lower_barrier_on_the_curves_is": {"the hole's": "HSE06, DD-r²SCAN, HISS and r²SCAN"}, "the_electron's_capture_is": {"inverted": "HSE06, DD-r²SCAN, HISS and r²SCAN"}, "the_hole's_capture_is": {"not inverted": "HSE06, DD-r²SCAN, HISS and r²SCAN"}, "range_of_λ_among_the_hybrids_as_percent_of_its_mean": 21}, "atoms_in_HSE06": {"orbital_that_takes_the_carrier": "By Löwdin's projections at x = 0.5 and one k-point, which can make like atoms differ, it has 53% on C1 (mostly p), 6% on N5 (mostly p) and 6% on N4 (mostly p), and 5% on the half of the atoms that is furthest from the defect.", "bonds_and_near_distances_that_change_most_Å_from_+2_to_+1": ["Al2–C1 2.117 → 1.985", "Al1–C1 2.116 → 1.988", "Al3–C1 2.189 → 2.107", "Al2–N7 1.837 → 1.879", "Al1–N6 1.837 → 1.877", "Al4–N5 1.918 → 1.879"], "columns": "atom | place at x = 0, in Å from the defect's middle | move to x = 1, in Å | moments at x = 0 and 1, in μB | Bader charges likewise", "nearest_atoms": ["Si1 | 0.00 -0.88 0.29 | 0.00 0.08 -0.02 | 0.07 0.04 | 3.09 3.08", "C1 | 0.00 0.88 -0.29 | 0.00 0.07 0.04 | 1.02 0.49 | -1.88 -2.44", "N1 | 1.47 -1.62 -0.31 | 0.00 0.01 0.00 | 0.02 0.00 | -2.45 -2.46", "N2 | -1.47 -1.63 -0.31 | 0.00 0.01 0.00 | 0.02 0.00 | -2.45 -2.46", "N3 | 0.00 -0.78 2.06 | 0.00 0.01 0.00 | 0.03 0.03 | -2.44 -2.45", "Al1 | 1.67 2.06 0.27 | -0.04 -0.08 -0.04 | 0.09 0.04 | 2.45 2.46", "Al2 | -1.67 2.06 0.27 | 0.04 -0.08 -0.04 | 0.09 0.04 | 2.45 2.46", "Al3 | 0.00 1.09 -2.47 | 0.00 0.01 0.12 | 0.09 0.09 | 2.46 2.45", "N4 | 3.10 1.06 -0.36 | 0.05 0.00 0.00 | 0.06 0.00 | -2.44 -2.49", "N5 | -3.10 1.06 -0.36 | -0.05 0.00 0.00 | 0.06 0.00 | -2.44 -2.49", "N6 | 1.56 3.79 -0.36 | 0.01 -0.02 0.01 | 0.01 0.00 | -2.48 -2.48", "N7 | -1.56 3.79 -0.36 | -0.01 -0.02 0.01 | 0.01 0.00 | -2.48 -2.48", "Al4 | -4.68 1.97 0.24 | 0.00 0.00 0.00 | 0.01 0.00 | 2.48 2.48"]}, "curves_in_HSE06": {"columns": "x | Q in u½Å | the cell's energy in eV above its own minimum, of C_N–Si_Al(+2) | of C_N–Si_Al(+1). Brackets mark a point that the curve leaves out, as one charge's electrons are changing their state there or before it, and a dash one that wasn't obtained.", "points": ["-2.38 | -2.97 | 2.588 | –", "-1.73 | -2.15 | 1.391 | –", "-1.12 | -1.40 | 0.596 | –", "-0.54 | -0.67 | 0.140 | (1.421)", "0.00 | 0.00 | 0.000 | 0.621", "0.25 | 0.31 | 0.030 | 0.354", "0.50 | 0.62 | 0.120 | 0.159", "0.75 | 0.93 | 0.267 | 0.040", "1.00 | 1.25 | 0.469 | 0.000", "1.47 | 1.83 | (0.884) | 0.145", "1.95 | 2.42 | – | 0.606", "2.43 | 3.03 | – | 1.401", "2.95 | 3.67 | – | 2.583"]}, "host_crystal": {"primitive_cell_Å": ["3.1071 0.0000 0.0000", "-1.5536 2.6908 0.0000", "0.0000 0.0000 4.9789"], "supercell_matrix": [[-4, 0, 0], [1, -2, 2], [2, 5, 0]], "nearest_image_Å": 12.4, "means_over_directions_in_r²SCAN": {"optical_permittivity": 4.24, "static_permittivity": 8.23, "mean_longitudinal_optical_phonon_meV": 113}, "masses_of_one_band_and_valley_in_HSE06": {"electron": {"density_of_states": 0.3, "harmonic_mean": 0.3}, "hole": {"density_of_states": 1.6, "harmonic_mean": 0.64}}}, "notes_on_the_results": {"notes_with_values_in_HSE06_unless_they_name_another_method": ["In the search for starts this pair at +2 lay above its separated parts at every Fermi level, so there it isn't bound, and would last only while they can't move.", "In r²SCAN the level lies outside the gap, so one of the two charges would give up its carrier to a band."]}, "run_times": ["HSE06 relaxation and search for lower electronic states in our DFT code, 3 runs (160 atoms): 18 to 39 s each on one H100.", "HSE06 in our DFT code: both charges' relaxations, the points of both curves, and the searches for lower electronic states (160 atoms): 136 s on one H100.", "HSE06 relaxation of the perfect supercell, and band edges in the primitive cell, in our DFT code (160 atoms): 16 s on one H200.", "HSE06 electron–phonon couplings with the band edges in our DFT code (160 atoms): 96 s on one H100.", "DD-r²SCAN in our DFT code: both charges' relaxations, the points of both curves, and the searches for lower electronic states (160 atoms): 188 s on one H100.", "DD-r²SCAN relaxation of the perfect supercell, and band edges in the primitive cell, in our DFT code (160 atoms): 17 s on one H200.", "HISS in our DFT code: both charges' relaxations, the points of both curves, and the searches for lower electronic states (160 atoms): 269 s on one H100.", "HISS relaxation of the perfect supercell, and band edges in the primitive cell, in our DFT code (160 atoms): 34 s on one H200.", "r²SCAN in our DFT code: both charges' relaxations, the points of both curves, and the searches for lower electronic states (160 atoms): 716 s on 32 vCPUs (AMD EPYC 9755).", "r²SCAN relaxation of the perfect supercell, and band edges in the primitive cell, in our DFT code (160 atoms): 12 s on one H200."]}